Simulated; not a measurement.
{"formula": "KBiO2", "space_group": "C2/c", "property": "surface energy and band edges", "of": {"face": "(0 0 1)", "termination": "O, with KBi at 0.13 Å beneath it as cut"}, "method": {"name": "r²SCAN on a slab, with HSE06 for the band edges that are marked so", "program": "dft", "known_error": "In our tests on ten faces, ionisation energies were on average 0.4 eV off in HSE06 and 0.8 in r²SCAN, and up to 1.1 and 1.7 too low (MgO), and seven faces' affinities 0.3 and 0.4 eV off on average, and up to 0.9 and 1.2; the surface energy is untested."}, "notes": ["The cut breaks 6.4 Bi–O (2.34 Å) and 6.4 K–O (2.70 Å) bonds per nm², for the two new faces together.", "The slab is bare and stoichiometric. A learned potential (PET-OMat) chose its cut and starting positions, from which r²SCAN relaxed it, with its middle held. A reconstruction may have been missed."], "caution": "The crystal's structure or ground state is in some doubt; see the notes after the results.", "structure": {"cell": {"a": 7.855, "b": 7.963, "c": 6.602, "beta": 132.21}, "sites": [["K", "4e", 0, 0.1195, 0.25], ["Bi", "4e", 0, 0.6449, 0.25], ["O", "8f", 0.2167, 0.1854, 0.7768]], "relaxed_in": "r²SCAN", "starting_structure": "a measured one from the Crystallography Open Database", "slab": {"atoms": 40, "thickness_A": 24.4, "surface_cell": {"a": 5.59, "b": 5.59, "gamma": 90.8}}}, "values": {"surface_energy_J_per_m2": 0.38, "ionisation_energy_eV": 4.45, "electron_affinity_eV": 2.3, "ionisation_energy_hse06_eV": 4.84, "electron_affinity_hse06_eV": 2.12, "gap_at_face_eV": 2.15, "tensile_surface_stress_averaged_over_directions_N_per_m": 0.6, "outer_atoms_move_out_from_slab_middle_A": {"O": -0.09}}, "ground_state": {"method": "r²SCAN", "program": "dft", "energy_above_hull_meV_per_atom": 0, "magnetic_order": "none"}, "notes_on_the_results": {"notes": ["The values leave out spin–orbit coupling, which takes the crystal's gap from 2.15 to 2.10 eV, and can move both band edges.", "The remaining notes are on the crystal's structure and ground state.", "Its cell's c ends 11% longer than in the measured structure from which it began, which is beyond the usual error.", "Without spin–orbit coupling, a wide gap in r²SCAN of an oxide of Bi is typically within about 10% of the measured edge of absorption."]}, "run_times": {"this_property": ["The learned potential PET-OMat, first guess at the structure, which DFT may not use (8 atoms): 8 s on 4 vCPUs (AMD EPYC).", "The learned potential PET-OMat, screening and relaxations of candidate slabs, 3 runs (at most 128 atoms): from 49 s (1 face) to 3.3 min (12 faces) on 16 vCPUs (AMD EPYC), summing to 5.3 min.", "r²SCAN relaxation in a fixed cell, 2 runs (24 atoms, 9 k-points, cell with vacuum): 19 s (5 steps) and 42 s (4 steps) on 4 vCPUs (Intel Xeon).", "r²SCAN single point, 4 runs: from 4 s (8 atoms, 80 k-points) to 40 s (24 atoms, 16 k-points, cell with vacuum) on 4 vCPUs (Intel Xeon), summing to 75 s.", "r²SCAN relaxation in a fixed cell, 4 runs (9 k-points, cell with vacuum): from 11 s (24 atoms, 5 steps) to 60 s (40 atoms, 5 steps) on 16 vCPUs, summing to 1.8 min.", "r²SCAN single point, 4 runs (16 k-points, cell with vacuum): from 10 s (24 atoms) to 24 s (40 atoms) on 16 vCPUs, summing to 70 s.", "r²SCAN single point, 4 runs: from 4 s (8 atoms, 80 k-points) to 12 s (24 atoms, 9 k-points, cell with vacuum) on 4 vCPUs (AMD EPYC), summing to 36 s.", "r²SCAN single point with band energies, 3 runs (16 k-points, cell with vacuum): from 34 s (40 atoms, bands at 29 k-points) to 2.3 min (40 atoms, bands at 38 k-points) on 16 vCPUs, summing to 3.5 min.", "r²SCAN single point with band energies, 2 runs (8 atoms, bands at 1 k-point): 4 s (48 k-points) and 5 s (60 k-points) on 4 vCPUs (AMD EPYC).", "HSE06 single point with band energies (8 atoms, 60 k-points, bands at 1 k-point): 15 s on 16 vCPUs (Intel Xeon).", "HSE06 single point, 3 runs (24 atoms, cell with vacuum): from 24 s (6 k-points) to 42 s (9 k-points) on 16 vCPUs, summing to 98 s.", "Together these used 3.8 vCPU-hours.", "These runs were for 3 cuts of its faces together."]}}